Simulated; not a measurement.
{"formula": "ZrRhIrPt", "space_group": "Pmmm", "property": "optical response and colour of a metal", "method": {"name": "r²SCAN", "program": "dft", "known_error": "In our tests on 21 metals, its reflectance near 633 nm missed the measured one by 4 percentage points in the median, but by 19 to 28 in copper, TiN and AuAl₂, and in an earlier test by 38 in VN."}, "notes": ["The spectrum is that of independent particles, without local fields or spin–orbit coupling. The free electrons' damping isn't calculated, but taken as 0.1 eV. The transitions between bands are smeared by 0.1 eV, and their lifetimes, which would smooth peaks and dips, are left out.", "A reflectance is a flat surface's at normal incidence, and the colour is that of its mirror reflection in daylight. They and ε are means over polarisations. The film is free-standing and has that mean ε, and the sunlight is AM1.5G. The sphere is far smaller than the wavelength, and a value for a range is a mean over photon energy. The dip is the lowest clear local minimum from 390 to 750 nm, and its place is only rough.", "The lowest plasmon is taken as the first energy at which ε₁ rises through zero with an ε₂ under 2, or under 5 if that zero is sharp. The strongest peak of energy loss can lie far higher. Over 8 eV ε₁ often grazes zero, so the plasmon can be many eV wide, and another zero could have counted. Its energy hasn't been tested against measurement."], "structure": {"cell": {"a": 3.902, "b": 3.989, "c": 4}, "sites": [["Zr", "1a", 0, 0, 0], ["Rh", "1d", 0.5, 0, 0.5], ["Ir", "1f", 0.5, 0.5, 0], ["Pt", "1g", 0, 0.5, 0.5]], "relaxed_in": "r²SCAN", "starting_structure": "a calculated one from the Alexandria database"}, "values": {"unscreened_plasma_energy_of_free_electrons_eV": 5.59, "least_unscreened_plasma_energy_over_polarisations_eV": 5.4, "polarisation_of_plasmon_and_onset": "none, as they are those of the mean ε", "lowest_plasmon_eV": 13.08, "interband_onset_eV": null, "reflectance_percent": {"450 nm": 59, "550 nm": 49, "633 nm": 49, "650 nm": 50}, "permittivity_at_633_nm": {"ε1": 6.9, "ε2": 19}, "dip_in_reflectance": {"wavelength_nm": 600, "reflectance_percent": 47}, "interband_ε2": {"0.5 eV": 10, "0.75 eV": 31, "1 eV": 40, "1.25 eV": 31, "1.5 eV": 28, "2 eV": 18, "3 eV": 27, "5 eV": 11}, "colour_CIELAB": {"L*": 76, "a*": 0, "b*": -8, "C*": 8}, "sunlight_absorbed_by_an_opaque_piece_percent": 42, "daylight_through_a_10_nm_film_percent": 20, "width_of_hyperbolic_range_eV": 0.0, "absorption_of_a_small_sphere_in_water_um2_per_um3": {"400 to 700 nm": 8.0, "700 to 1350 nm": 4.6}, "mean_interband_ε2_from_800_to_2500_nm": 30}, "ground_state": {"method": "r²SCAN", "program": "dft", "energy_above_hull_meV_per_atom": 12, "magnetic_order": "none"}, "notes_on_the_results": {"notes": ["The free electrons' plasma energy is 5.59 eV (5.4 along a, 5.6 along b and 5.8 along c). The mean ε₁ first rises through zero at 0.81 eV, but with an ε₂ of 41 that is too damped to count as a plasmon. The lowest zero that is sharp, or has little loss, is the plasmon at 13.08 eV.", "Up to 8 eV, the mean ε₂ of the transitions between bands has local peaks of 40 at 1.0 eV and 35 at 3.3 eV. It is already over 1 at 0.3 eV, the lowest energy that is looked at, so no onset is given. A clear window, in which it stays under 1 just above the plasmon, is looked for only where the plasmon lies under 5 eV.", "At 633 nm, depending on the polarisation, it reflects 51% along a, 48% along b and 47% along c, a contrast of 4 points.", "Between 0.5 and 5 eV, a small sphere of it in water absorbs with its most prominent peak at 1.96 eV, where its cross-section for each volume is 8.5 μm² per μm³ and ε is 6.2 + 17i for the polarisation that absorbs most. By 5 eV that cross-section has risen further, to 38. The sphere's plasmon needs ε₁ near −3.5 and a small ε₂.", "From 0.73 eV to 1.76 eV, ε₁ is negative for one polarisation and positive for another, and that is the widest of several such stretches. But to count as hyperbolic it has to be larger in size than ε₂ in both, and no such range is 0.05 eV wide. Within that stretch it comes nearest at 1.24 eV, where ε is 11 + 30i along a, −8.2 + 34i along b and −8.1 + 35i along c."]}, "run_times": {"this_property": ["r²SCAN single point with independent-particle optics (4 atoms, 896 k-points, 448-point k-mesh for the optics, 73 bands, k·p interpolation between the k-points): 44 s on 4 vCPUs (AMD EPYC)."]}}